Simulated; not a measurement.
{"formula": "NiCu3Al6", "space_group": "P3m1", "property": "relaxed structure and formation energy", "method": {"name": "r²SCAN", "program": "dft", "known_error": "On alloys and other crystals with few anions or none in our tests, it missed measured formation enthalpies by 0.05 eV per atom and volumes by 1.5% on average. Its competing phases and elements may have used any of our builds. Put on one zero, their energies agreed within 0.13 meV per atom in nine of ten, but about one magnetic run in fifty ended in another state."}, "notes": ["A learned potential took the relaxation's first steps, and DFT finished it. No distortion of lower symmetry was looked for, except any that an order of spins or orbitals brings, so the crystal may be unstable against one.", "The hull is built from a list of measured and predicted phases of these elements, in the same method. Most of those were relaxed by a learned potential and then loosely by DFT, which in a few left the potential's cell as it was.", "In our tests the cohesive energies of 22 transition metals missed by 0.4 eV per atom on average, and a compound carries its elements' errors in proportion.", "The states at the Fermi level are averaged over about 0.1 eV.", "A label such as Cu1 counts that element's sites, in the structure's order.", "The formation energy is relative to ferromagnetic fcc Ni, fcc Cu and fcc Al.", "Our list of phases has no other structure of this formula, so none was compared."], "values": {"formation_energy_eV_per_atom": -0.327, "energy_above_hull_meV_per_atom": 12, "cohesive_energy_eV_per_atom": 4.12, "band_gap_eV": 0.0, "states_at_fermi_level_per_eV_per_atom": 0.26, "unenhanced_sommerfeld_coefficient_mJ_per_K2_per_mol_of_atoms": 0.6, "density_g_per_cm3": 4.79, "volume_Å3_per_atom": 14.25, "magnetic_order": "none", "dimensions_of_bonding": 3, "is_polar": true, "nearest_neighbours_Å": {"Ni–Al": 2.39, "Cu–Al": 2.42}, "neighbours": {"Ni": "8 Al (1 at 2.39, 4 at 2.42 and 3 at 2.56 Å) and 3 Cu at 2.78 Å", "Cu1 and Cu3": "8 Al at 2.46 to 2.58 Å and 3 Cu at 2.80 Å", "Cu2": "8 Al at 2.42 to 2.55 Å and 3 Ni at 2.78 Å", "Al1 and Al2": "1 Ni at 2.39 to 2.42 Å, 4 Cu at 2.47 to 2.58 Å and 6 Al at 2.75 to 3.01 Å", "Al3": "5 Cu (1 at 2.42, 1 at 2.50 and 3 at 2.57 Å) and 6 Al (3 at 2.78 and 3 at 2.95 Å)", "Al4": "2 Cu at 2.44 and 2.46 Å, 3 Ni at 2.56 Å and 6 Al (3 at 2.75 and 3 at 2.81 Å)", "Al5": "3 Ni at 2.42 Å, 3 Cu at 2.53 Å and 6 Al (3 at 2.81 and 3 at 3.01 Å)", "Al6": "6 Cu (3 at 2.47 and 3 at 2.48 Å) and 6 Al (3 at 2.95 and 3 at 2.96 Å)"}, "lowest_mixture_of_other_formulas": [{"formula": "NiCuAl3", "space_group": "P3m1", "share_of_atoms": 0.5, "formation_energy_eV_per_atom": -0.457, "structure_is_from": "our own calculations"}, {"formula": "CuAl2", "space_group": "Fm-3m", "share_of_atoms": 0.3, "formation_energy_eV_per_atom": -0.211, "structure_is_from": "the Materials Project"}, {"formula": "CuAl", "space_group": "C2/m", "share_of_atoms": 0.2, "formation_energy_eV_per_atom": -0.238, "structure_is_from": "the Materials Project"}], "energy_above_that_mixture_meV_per_atom": 12}, "structure": {"cell": {"a": 4.092, "c": 9.829}, "sites": [["Ni", "1a", 0, 0, 0], ["Cu", "1a", 0, 0, 0.497], ["Cu", "1b", "1/3", "2/3", 0.1485], ["Cu", "1b", "1/3", "2/3", 0.6499], ["Al", "1a", 0, 0, 0.2458], ["Al", "1a", 0, 0, 0.7564], ["Al", "1b", "1/3", "2/3", 0.395], ["Al", "1b", "1/3", "2/3", 0.8999], ["Al", "1c", "2/3", "1/3", 0.0552], ["Al", "1c", "2/3", "1/3", 0.5754]], "relaxed_in": "r²SCAN", "before_relaxation": {"source": "a guess, made by putting other elements into another crystal's structure, and relaxing or resizing it with learned potentials", "space_group": "P3m1", "cell": {"a": 4.082, "c": 9.84}, "sites": [["Ni", "1a", 0, 0, 0], ["Cu", "1a", 0, 0, 0.4958], ["Cu", "1b", "1/3", "2/3", 0.148], ["Cu", "1b", "1/3", "2/3", 0.6499], ["Al", "1a", 0, 0, 0.2454], ["Al", "1a", 0, 0, 0.756], ["Al", "1b", "1/3", "2/3", 0.3951], ["Al", "1b", "1/3", "2/3", 0.8996], ["Al", "1c", "2/3", "1/3", 0.0551], ["Al", "1c", "2/3", "1/3", 0.5746]]}}, "notes_on_the_results": {"notes": ["The relaxed crystal is itself among the listed phases, one built by analogy with a form of CoCu₃Al₆.", "No lower state came from starting with parallel or opposed spins."]}, "run_times": {"relaxation_and_ground_state": ["The learned potential PET-OMat, first guess at the structure, which DFT may not use (10 atoms): 14 s on 4 vCPUs (AMD EPYC).", "r²SCAN single point, 7 runs (10 atoms): from 8 s (243 k-points, light settings) to 18 s (243 k-points, spin-polarised, light settings) on 4 vCPUs (AMD EPYC), summing to 91 s.", "r²SCAN single point, 3 runs (20 atoms, 144 k-points, spin-polarised, light settings): 12 to 26 s each on 16 vCPUs (AMD EPYC), summing to 59 s.", "r²SCAN relaxation (10 atoms, 243 k-points, 5 steps): 7 s on 16 vCPUs (AMD EPYC).", "r²SCAN single point with band energies (10 atoms, 400 k-points, bands at 206 k-points): 11 s on 16 vCPUs (AMD EPYC).", "Together these used 28 vCPU-minutes."]}}